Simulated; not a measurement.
{"formula": "BaPd3", "space_group": "R-3m", "property": "relaxed structure and formation energy", "method": {"name": "r²SCAN", "program": "dft", "known_error": "On alloys and other crystals with few anions or none in our tests, it missed measured formation enthalpies by 0.05 eV per atom and volumes by 1.5% on average. Its competing phases and elements may have used any of our builds. Put on one zero, their energies agreed within 0.13 meV per atom in nine of ten, but about one magnetic run in fifty ended in another state."}, "notes": ["A learned potential took the relaxation's first steps, and DFT finished it. No distortion of lower symmetry was looked for, except any that an order of spins or orbitals brings, so the crystal may be unstable against one.", "The hull is built from a list of measured and predicted phases of these elements, in the same method. Most of those were relaxed by a learned potential and then loosely by DFT, which in a few left the potential's cell as it was.", "In our tests the cohesive energies of 22 transition metals missed by 0.4 eV per atom on average, and a compound carries its elements' errors in proportion.", "The states at the Fermi level are averaged over about 0.1 eV.", "A label such as Ba1 counts that element's sites, in the structure's order.", "The formation energy is relative to bcc Ba and fcc Pd (ferromagnetic in r²SCAN, unlike the real metal; the moments lower that metal by about 10 meV per Pd atom).", "Our list of phases has no other structure of this formula, so none was compared."], "caution": "Some of these results are doubtful; see the notes after them.", "structure": {"cell": {"a": 5.586, "c": 27.155}, "sites": [["Ba", "3a", 0, 0, 0], ["Ba", "6c", 0, 0, 0.1393], ["Pd", "3b", 0, 0, 0.5], ["Pd", "6c", 0, 0, 0.3323], ["Pd", "18h", 0.1665, 0.8335, 0.2514]], "relaxed_in": "r²SCAN", "before_relaxation": {"source": "a calculated one from the Open Quantum Materials Database", "space_group": "R-3m", "cell": {"a": 5.632, "c": 27.377}, "sites": [["Ba", "3a", 0, 0, 0], ["Ba", "6c", 0, 0, 0.1395], ["Pd", "3b", 0, 0, 0.5], ["Pd", "6c", 0, 0, 0.3323], ["Pd", "18h", 0.1666, 0.8334, 0.2515]]}}, "values": {"formation_energy_eV_per_atom": -0.511, "energy_above_hull_meV_per_atom": 0, "cohesive_energy_eV_per_atom": 4.1, "band_gap_eV": 0.0, "states_at_fermi_level_per_eV_per_atom": 0.78, "unenhanced_sommerfeld_coefficient_mJ_per_K2_per_mol_of_atoms": 1.84, "density_g_per_cm3": 9.3, "volume_Å3_per_atom": 20.39, "magnetic_order": "ferromagnetic", "kind_of_order_is_decided_in_this_method": false, "net_moment_μB_per_formula_unit": 0.25, "dimensions_of_bonding": 3, "is_polar": false, "nearest_neighbours_Å": {"Pd–Pd": 2.72, "Ba–Pd": 3.2}, "neighbours": {"Ba1": "18 Pd (6 at 3.23 and 12 at 3.57 Å) and 2 Ba at 3.78 Å", "Ba2": "12 Pd (6 at 3.20, 3 at 3.31 and 3 at 3.45 Å) and 4 Ba (3 at 3.55 and 1 at 3.78 Å)", "Pd1": "6 Pd at 2.81 Å and 6 Ba at 3.31 Å [icosahedron]", "Pd2": "9 Pd (3 at 2.72, 3 at 2.77 and 3 at 3.23 Å) and 3 Ba at 3.23 Å", "Pd3": "7 Pd at 2.72 to 2.81 Å and 5 Ba (2 at 3.20, 1 at 3.45 and 2 at 3.57 Å) [icosahedron]"}, "lowest_mixture_of_other_formulas": [{"formula": "Ba2Pd7", "space_group": "R-3m", "share_of_atoms": 0.75, "formation_energy_eV_per_atom": -0.464, "structure_is_from": "Alexandria"}, {"formula": "BaPd2", "space_group": "Fd-3m", "share_of_atoms": 0.25, "formation_energy_eV_per_atom": -0.648, "structure_is_from": "the Materials Project"}], "energy_above_that_mixture_meV_per_atom": -1}, "notes_on_the_results": {"notes": ["The relaxed crystal is itself among the listed phases, one from OQMD.", "The magnetic order is undecided, since the lowest states are too close to rank with confidence. DFT often gives a metal weak moments that the real one lacks, so this one's may not be real."]}, "run_times": {"relaxation_and_ground_state": ["The learned potential PET-MAD, first guess at the structure, which DFT may not use (12 atoms): 9 s on 4 vCPUs (AMD EPYC).", "r²SCAN single point, 8 runs (12 atoms): from 14 s (196 k-points, light settings) to 44 s (196 k-points, spin-polarised, light settings) on 4 vCPUs (AMD EPYC), summing to 3.4 min.", "r²SCAN single point, 3 runs (12 atoms, spin-polarised): from 18 s (392 k-points) to 44 s (196 k-points, light settings) on 16 vCPUs (AMD EPYC), summing to 90 s.", "r²SCAN relaxation, 2 runs (12 atoms, 4 steps): 10 s (196 k-points) and 13 s (392 k-points) on 16 vCPUs (AMD EPYC).", "r²SCAN single point with band energies (12 atoms, 392 k-points, bands at 98 k-points, spin-polarised): 28 s on 16 vCPUs (AMD EPYC).", "Together these used 52 vCPU-minutes."]}}